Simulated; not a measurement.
{"formula": "AlB2", "space_group": "P6/mmm", "property": "surface energy and work function", "of": {"face": "(0 0 0 1)", "termination": "half a plane of Al, with 2 B at 1.63 Å beneath it as cut"}, "method": {"name": "r²SCAN on a slab", "program": "dft", "known_error": "In our r²SCAN tests, work functions were 0.2 eV too low on average and up to 0.7 (37 faces of 16 crystals), and five elements' mean surface energies within 21% of measurement; compounds' are untested."}, "notes": ["The surface stress is rough: in our test on one face of a metal, it went from 0.8 to 1.9 N/m with the mesh and the thickness.", "The cut leaves half of one plane on each side, and a face that ends in a whole plane can have very different values.", "The cut breaks 77.3 Al–B (2.38 Å) bonds per nm², for the two new faces together.", "The slab is bare and stoichiometric. A learned potential (PET-OMat) chose its cut and starting positions, from which r²SCAN relaxed it. A reconstruction may have been missed, and no other thickness was tried."], "structure": {"cell": {"a": 2.993, "c": 3.269}, "sites": [["Al", "1a", 0, 0, 0], ["B", "2d", "1/3", "2/3", 0.5]], "relaxed_in": "r²SCAN", "starting_structure": "a calculated one from the Materials Project", "slab": {"atoms": 30, "thickness_A": 16.3, "surface_cell": {"a": 2.99, "b": 5.18, "gamma": 90.0}}}, "values": {"surface_energy_J_per_m2": 1.04, "work_function_eV": 4.85, "tensile_surface_stress_averaged_over_directions_N_per_m": 1.3, "outer_atoms_move_out_from_slab_middle_A": {"Al": -0.11}}, "ground_state": {"method": "r²SCAN", "program": "dft", "energy_above_hull_meV_per_atom": 18, "magnetic_order": "none"}, "notes_on_the_results": {"notes": ["Another cut of this face gives 1.35 J/m², as the mean of its two sides."]}, "run_times": {"this_property": ["The learned potential PET-OMat, screening and relaxations of candidate slabs, 3 runs (at most 112 atoms): from 21 s (1 face) to 96 s (12 faces) on 16 vCPUs (Intel Xeon), summing to 2.3 min.", "r²SCAN relaxation in a fixed cell, 4 runs (cell with vacuum): from 15 s (15 atoms, 169 k-points, 4 steps) to 1.7 min (36 atoms, 78 k-points, 6 steps) on 16 vCPUs (AMD EPYC), summing to 3.1 min.", "r²SCAN single point, 4 runs: from 1 s (3 atoms, 7,220 k-points) to 14 s (3 atoms, 11,552 k-points) on 4 vCPUs (AMD EPYC), summing to 31 s.", "r²SCAN single point, 4 runs: from 2 s (6 atoms, 4,180 k-points) to 29 s (36 atoms, 171 k-points, cell with vacuum) on 16 vCPUs (AMD EPYC), summing to 48 s.", "Together these used 1.7 vCPU-hours.", "These runs were for 4 cuts of its faces together."]}}